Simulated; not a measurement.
{"formula": "Ti6Co2Ir", "space_group": "Immm", "property": "orbital make-up of the electronic states", "method": {"name": "r²SCAN, with Löwdin's projections of the states", "program": "our DFT code", "known_error": "In our tests on 61 crystals, our DFT code and VASP agreed within 0.05 eV on a centre and 1 point on a share nine times in ten, but another choice of orbitals often changes a share by 10 to 60% of itself, and typically moves a centre by 0.1 eV, or by 0.3 for an early metal's d and 0.7 for a metal's p."}, "notes": ["Our DFT code projects the states on free atoms' orbitals, made orthogonal by Löwdin's method, and our own script averages over energy, so counts and shares are approximate.", "A shell's centre is the mean energy of the middle 80% of its filled states, over all its element's atoms, and its marks are the means around their 10% and 90% points. Its count includes its share of the bonds, so a formally empty shell has one too.", "Energies are from the Fermi level, and states are counted down to −12 eV, or −17 for Ti 3d. A shell may have gaps between its marks, so its centre is a mean and needn't be a level. Weight in a distant band can pull a mark far out, and the centre too.", "Densities of states are of both spins, and are converged to about 5%, except beside narrow peaks and in dips. Those at the Fermi level are averaged over about 0.1 eV, so beside a steep edge they take in its tail.", "The rest of the states lies in shells that aren't named, such as most elements' outer s, or in no orbital, as between the atoms. Most metals' empty p shells aren't projected on, so their neighbours' counts and shares take in part of that weight.", "These states are calculated without spin–orbit coupling, which would split Ir 5d.", "The remaining notes are on the crystal's structure and ground state.", "r²SCAN puts the magnetic metals Cr, Fe and Co too low in energy beside many of their compounds, so one that has been made can seem unstable, most of all where that element is among its competing phases."], "values": {"filled_shells": {"Ti 3d": {"electrons_per_atom": 2.9, "centre_eV": -1.78, "lower_mark_eV": -3.9, "upper_mark_eV": -0.3}, "Co 3d": {"electrons_per_atom": 7.9, "centre_eV": -2.24, "lower_mark_eV": -3.4, "upper_mark_eV": -1.0}, "Ir 5d": {"electrons_per_atom": 7.9, "centre_eV": -3.57, "lower_mark_eV": -4.4, "upper_mark_eV": -2.0}}, "states_at_the_fermi_level_per_eV_per_atom": 0.93, "mean_states_per_eV_per_atom_in_ranges_from_the_fermi_level": {"−1.5 to 0 eV": 1.07, "−0.3 to 0 eV": 0.99, "0 to 0.3 eV": 0.71, "0 to 1.5 eV": 1.28}, "shares_at_the_fermi_level_percent": {"Ti 3d": 73, "Co 3d": 11, "Ir 5d": 2, "the rest": 14}, "states_at_the_fermi_level_per_eV_per_atom_of_its_element": {"Ti 3d": 1.02, "Co 3d": 0.47, "Ir 5d": 0.14}}, "structure": {"cell": {"a": 8.045, "b": 8.218, "c": 8.217}, "sites": [["Ti", "8l", 0, 0.2158, 0.1745], ["Ti", "8m", 0.2996, 0, 0.2412], ["Ti", "8n", 0.3174, 0.2872, 0], ["Co", "4e", 0.1478, 0, 0], ["Co", "4i", 0, 0, 0.3543], ["Ir", "2b", 0, 0.5, 0.5], ["Ir", "2d", 0.5, 0, 0.5]], "relaxed_in": "r²SCAN", "starting_structure": "a calculated one from the Alexandria database"}, "ground_state": {"method": "r²SCAN", "program": "our DFT code", "energy_above_hull_meV_per_atom": 76, "magnetic_order": "none"}, "notes_on_the_results": {"notes": ["Within 1.5 eV of the Fermi level the density of states, per eV and atom and averaged over about 0.1 eV, is highest (1.77) at +1.40 eV. Within 1.5 eV of the Fermi level it is lowest (0.65) at +0.20 eV."]}, "run_times": {"this_property": ["Our DFT code, r²SCAN single point with density of states (18 atoms, 6×6×6 k-mesh, 12×12×12 k-mesh for the density of states): 2.1 min on 16 vCPUs (Intel Xeon)."]}}